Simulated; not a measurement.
{"step": "Si3H8* → SiH3SiHSiH3* + H*", "covered_by": "CH3*, 12 in the cell, or 7.8 a nm²", "face": "NbSi₂(10-12)", "about": "Part of a network of reactions for the thermal atomic layer deposition of NbSi2 on itself. The slab was cut from the crystal at rev-vdW-DF2's lattice (a = 4.810, c = 6.607 Å), and is 7.6 Å thick, with its lowest 52% of atoms held and Si outermost. In rev-vdW-DF2 it had the lowest surface energy, by only 1 to 3%, of 24 endings of 6 low-index faces that aren't polar, each in its smallest cell, at chemical potentials midway between those of the film's equilibria with its two neighbouring solids. In rev-vdW-DF2's tests of this slab with Cl, CO and an adatom, a finer k-mesh than the energies' moved an energy of adsorption by up to 0.006 eV (0.5%), a wider cell (where the site was the same) by 0.01 eV (1.0%), and more held layers by 0.03 eV (2.5%), where the percentages are of those energies' mean size.", "method": "Plane-wave PAW DFT in our DFT code. rev-vdW-DF2 made the structures and vibrations, from starts that learned potentials proposed, and r²SCAN+rVV10, optB88-vdW and RPBE are single points on those structures. optB88-vdW is close kin to rev-vdW-DF2, so their agreement shows little. RPBE has no dispersion, so it binds large fragments too weakly, to the slab and to each other. A star marks what is adsorbed. Energies are electronic, with no zero-point energy unless they say so. PET-MAD ran with D3 dispersion. The slab is Nb27Si60, with its lowest 45 atoms held, in a cell of 1.53 nm² by 27.5 Å, with a dipole correction. Its k-mesh is 2×2 shifted for structures and 3×3 shifted for energies, which are extrapolated from a Gaussian smearing of 0.2 eV. Each energy had a search for lower electronic states. rev-vdW-DF2's also tested for a magnet, and the other methods have spin only where it found one. In a bond or a structure the slab's atoms are marked (s) and the layer's (l), and z is from the slab's highest atom under the layer alone. Atoms count as bonded within 1.22 times the sum of their covalent radii plus 0.1 Å, and hollows of different stacking aren't told apart. Wavenumbers are with the slab held still, so by the reduced mass the stretch of a bond to one of its atoms is too low, by up to about half where that atom is much the lighter. The layer is held still too, so the stretch of a heavy atom's bond to one of its light atoms can be several times too low. The layer's copies are spectators, and whatever the equation names is added to them. Every structure has that same count, which stay whole on the slab but are arranged anew, and its energy is taken against the layer alone, as its own search arranged it, which needn't be the lowest way. What is added can squeeze the spectators into the rest of a small cell, which can cost more than on a wide face at this coverage. Only a metal atom that is added, bare or in a complex, may bond to spectators, and not if one of its ligands is their like. Any other bond to one counts as another species, and so as another step. Whether such a layer would form, or last at a process's temperature, isn't tested here. Each reactant and product is at its lowest found, in a cell of its own with the whole layer. But Si3H8* was sought by landing the free molecule, so a lower form may lie behind a barrier. A path may pass through such a form, and the values still count from the given one.", "the_layer_alone_in_rev-vdW-DF2": {"copies_by_their_bonds": {"C to 1 Si": 6, "C to 1 Nb and 1 Si; H to 1 Nb": 5, "C to 1 Nb": 1}, "it_rebuilds_the_face": "It moves atoms of the slab by up to about 1.5 Å."}, "search": "The learned potential PET-MAD began 18 scans and 40 guesses with the bonds half made, tried tops in 112 further arrangements of the spectators, and refined the lowest. DFT tried 3 of its lowest paths, and a lower one may exist. Moves between sites, of the spectators too, are taken to be faster than the step.", "known_errors": ["Against 15 barriers of small molecules on Ru, Rh, Ir and NiAl, derived from measurements (three are those of functionals that match molecular beams, one of them RPBE), the mean absolute error was 0.41 eV (46% of the mean size) in rev-vdW-DF2, 0.50 (55%) in r²SCAN+rVV10, 0.35 (39%) in optB88-vdW and 0.16 (18%) in RPBE. On average rev-vdW-DF2 put the 7 from the gas 0.56 eV (77%) too low, the 5 splittings on the surface 0.29 eV (31%) too low and the 3 recombinations 0.28 eV (22%) too high. In rev-vdW-DF2, 29 differences between them of over 0.2 eV (0.87 on average) were 58% off, and 86% had the right sign. So rev-vdW-DF2 missed our pass mark (0.2 eV and 25%, with differences under 50% off and 85% right in sign). RPBE met it. Trends between faces are barely tested. No measured case had a halogen, a precursor or a large ligand, or was on Mo or a silicide.", "That check is of clean faces. Among spectators only two values were checked, water's binding among O on Ru and CO's barrier to burning among O on Rh (with 0.44 of a layer, against the measured 0.5), and the mean absolute error was 0.18 eV (20% of the mean size) in rev-vdW-DF2, 0.33 (37%) in r²SCAN+rVV10, 0.18 (21%) in optB88-vdW and 0.27 (30%) in RPBE. These are too few for a pass.", "A lower arrangement may exist. A fragment that is no step's reactant has seldom had such a start.", "Of 161 random states and tops on covered faces, a search twice as long from another seed found one lower by over 0.1 eV for 29 (18%), by 1.12 eV at most, and only a higher one for 25. It found one for 1 of the 2 that had none.", "In 14 random cases with no spin in the narrower cells, VASP's r²SCAN+rVV10 gave the saddles' heights over their two ends within 0.008 eV of this program's on average (1.0% of their mean size), and 0.04 eV at worst."], "outcome": "The top is a saddle that was converged on DFT's forces, with a negative curvature along its mode. DFT relaxations from its two sides gave the structures before and after it. Those could stop at 0.05 eV/Å, so either may be a shelf and no true minimum.", "top_above_the_reactants_eV": {"covered": {"rev-vdW-DF2": 1.44}, "clean": {"rev-vdW-DF2": 0.19, "r²SCAN+rVV10": 0.13, "optB88-vdW": 0.23, "RPBE": 0.2}}, "top_above_the_free_molecule_eV": {"covered": {"rev-vdW-DF2": 1.03, "r²SCAN+rVV10": 1.11, "optB88-vdW": 0.95, "RPBE": 2.52, "range": "1.57 eV, 112% of their mean size (0.16 eV without RPBE)", "signs": "agree"}, "clean": {"rev-vdW-DF2": -1.33, "r²SCAN+rVV10": -1.47, "optB88-vdW": -0.89, "RPBE": 0.04}}, "top_above_the_products_eV": {"covered": {"r²SCAN+rVV10": 1.08, "optB88-vdW": 0.84, "RPBE": 0.86}, "clean": {"rev-vdW-DF2": 0.93, "r²SCAN+rVV10": 0.97, "optB88-vdW": 0.98, "RPBE": 1.1}}, "reaction_energy_eV": {"covered": {"r²SCAN+rVV10": 0.44, "signs": "agree"}, "clean": {"rev-vdW-DF2": -0.73, "r²SCAN+rVV10": -0.85, "optB88-vdW": -0.75, "RPBE": -0.91}}, "rise_of_the_top_from_the_clean_face_eV": {"r²SCAN+rVV10": 2.58, "optB88-vdW": 1.84, "RPBE": 2.48, "signs": "agree"}, "rates": {"about": "By transition-state theory, at kT/h over the highest in free energy of the top and the two sides, with no tunnelling, diffusion or count of equivalent paths. Where two fragments meet, a constant is per site, and is to be multiplied by both coverages. The adsorbate's atoms vibrate harmonically on a rigid slab, with imaginary modes and those under 50 cm⁻¹ raised to that, which understates the entropy of what is loosely bound. They leave out the layer's own vibrations and the entropy of its arrangements.", "°C": [200, 300, 400], "forward": {"rev-vdW-DF2_zero_point_change_to_the_top_eV": -0.02, "rev-vdW-DF2_prefactor_over_the_top_at_300_°C_per_s": "2.9e+10", "log10_rate_constant_per_s": {"rev-vdW-DF2": [-4.6, -2.0, -0.2], "r²SCAN+rVV10": [-5.4, -2.7, -0.8], "optB88-vdW": [-5.4, -2.6, -0.7], "RPBE": [-14.4, -10.1, -7.0], "range": [9.8, 8.1, 6.8], "range_without_RPBE": [0.8, 0.7, 0.6]}}, "backward": {"rev-vdW-DF2_zero_point_change_to_the_top_eV": -0.04, "rev-vdW-DF2_prefactor_over_the_top_at_300_°C_per_s": "9.0e+12", "log10_rate_constant_per_s": {"rev-vdW-DF2": [3.3, 5.0, 6.3], "r²SCAN+rVV10": [1.8, 3.8, 5.2], "optB88-vdW": [4.3, 5.9, 7.0], "RPBE": [4.2, 5.8, 6.9], "range": [2.5, 2.1, 1.8], "range_without_RPBE": [2.5, 2.1, 1.8]}}, "from_the_gas": {"about": "Of an ideal gas that is trapped at every collision, and then either leaves or takes this step, on 15 sites a nm². It assumes a free way to where the path begins, which may be a ready hole in the layer, so the real chance may be orders of magnitude lower.", "collisions_per_site_and_s_at_10_Pa": [8400.0, 7600.0, 7000.0], "log10_chance_per_collision_if_the_way_in_is_free": {"rev-vdW-DF2": [-17.5, -15.4, -14.0], "r²SCAN+rVV10": [-18.3, -16.1, -14.6], "optB88-vdW": [-16.6, -14.7, -13.3], "RPBE": [-33.3, -28.5, -25.1], "range": [16.7, 13.8, 11.8], "range_without_RPBE": [1.7, 1.4, 1.3]}}}, "in_rev-vdW-DF2": {"apart": {"Si3H8*": "it lies clear of the slab", "H*": "H to 1 Nb and 1 Si", "SiH3SiHSiH3*": "Si to 1 Nb; H to 1 Nb"}, "along_the_path": {"before": {"eV_against_the_top_on_the_structures_mesh": -0.66, "bonded": "it lies clear of the slab"}, "top": {"eV_against_the_top_on_the_structures_mesh": 0.0, "parting_Si5–H6_Å": 1.7, "bonded": "Si to 1 Nb; H to 1 Nb"}, "after": {"eV_against_the_top_on_the_structures_mesh": -0.15, "parting_Si5–H6_Å": 2.27, "bonded": "Si to 1 Nb; H to 1 Nb and 1 Si"}}, "at_the_top": {"bonds_to_the_slab_Å": {"Si5–Nb(s)": [3.05], "H6–Nb(s)": [1.99]}, "own_bonds_Å": {"Si1–H2": 1.49, "Si1–H4": 1.49, "Si1–Si5": 2.4, "Si5–H6": 1.7, "Si5–H7": 1.49, "Si5–Si8": 2.37, "Si8–H9": 1.48, "Si8–H10": 1.49}, "bader_charge_e": -0.24, "bader_charges_e": {"Si1": 1.89, "Si5": 1.01, "Si8": 1.93}, "work_function_eV": {"the_layer_alone": 3.68, "with_it": 4.11}, "wavenumbers_cm-1": "111i 79 91 117 119 160 193 201 325 338 374 442 459 486 504 520 593 682 816 840 873 909 924 939 960 1268 2108 2125 2148 2154 2164 2167 2220", "to_the_nearest_spectators_Å": ["H7–H(l) 1.82", "H2–H(l) 2.17", "H9–H(l) 2.45"], "structure_Å": "Si1 0.00 0.00 3.15; H2 1.32 0.67 2.98; H3 0.21 -1.20 4.03; H4 -0.87 0.96 3.89; Si5 -1.19 -0.87 1.25; H6 -0.72 0.15 -0.04; H7 -0.86 -2.31 1.43; Si8 -3.20 -0.79 2.50; H9 -4.51 -0.92 1.81; H10 -3.25 0.42 3.37; H11 -3.04 -1.98 3.40; Nb(s) -0.58 -0.86 -1.75; H(l) -0.82 -4.13 1.57; H(l) 1.82 1.05 0.90; H(l) -6.94 -0.64 1.81"}}, "notes": ["Si3H8* is bound differently on the clean face (Si to 2 Nb and 1 Si (×2); H to 1 Nb (×4); Si to 1 Si), so the two faces' values are of unlike states.", "The two faces' tops are bound in unlike ways, so their difference includes a change of path.", "In RPBE the reactant lies above the free molecule at this structure, so barriers and rates from that state mean little there."], "doubts": ["Some of these results are doubtful; see the notes after them."], "notes_on_the_results": {"doubts": ["Si3H8*, with the layer, moves an atom of the slab by about 1.44 Å, so it doesn't simply lie on the face as that was cut.", "On PET-MAD 30 of 112 starts of Si3H8* broke up, so it may split where it reaches the slab, as most of those starts put it in a ready hole in the layer. Its state is only the lowest that stayed whole.", "In rev-vdW-DF2 2 of 5 starts of Si3H8* on the clean face didn't stay as they were. The lowest of those became SiH3SiH2* + SiH2* + H*, 0.49 eV below the given state, which may be short-lived.", "On PET-MAD 33 of 112 starts of Si3H8* on the clean face broke up, so it may split as it lands. Its state is only the lowest that stayed whole.", "H*, with the layer, moves an atom of the slab by about 1.4 Å, so it doesn't simply lie on the face as that was cut.", "SiH3SiHSiH3*, with the layer, moves an atom of the slab by about 1.45 Å, so it doesn't simply lie on the face as that was cut.", "In rev-vdW-DF2 2 of 3 starts of SiH3SiHSiH3* didn't stay as they were. The lowest of those became SiH3SiHSiH2* + H*, 0.29 eV below the given state, which may be short-lived.", "In rev-vdW-DF2 2 of 5 starts of SiH3SiHSiH3* on the clean face didn't stay as they were. The lowest of those became SiH3SiHSiH2* + H*, 0.54 eV below the given state, which may be short-lived.", "The top, with the layer, moves an atom of the slab by about 1.48 Å, so it doesn't simply lie on the face as that was cut."]}, "run_times": ["a search for a fragment's layers with the learned potential PET-MAD (167 atoms): 6,294 s on 16 vCPUs (AMD EPYC).", "anneals by molecular dynamics, and relaxations with a learned potential, and not DFT (135 atoms): 96 s on one shared H100.", "relaxations with a learned potential, and not DFT (135 atoms): 2 s on one shared H100.", "rev-vdW-DF2 relaxation of a slab in our DFT code, 5 runs (135 atoms): 147 to 368 s each on 16 vCPUs (AMD EPYC).", "rev-vdW-DF2 single point on a slab in our DFT code, with a search for lower electronic states, 4 runs (135 to 146 atoms): 36 to 903 s each on 16 vCPUs (AMD EPYC, Intel Xeon).", "a search for a fragment's poses with the learned potential PET-MAD (98 atoms): 1,390 s on 16 vCPUs (AMD EPYC).", "a search for a step's saddles with the learned potential PET-MAD, 2 runs (98 to 146 atoms): 2,469 to 2,542 s each on 16 vCPUs (AMD EPYC).", "a search for a fragment's poses among spectators with the learned potential PET-MAD (146 atoms): 1,878 s on 16 vCPUs (AMD EPYC).", "rev-vdW-DF2 search for a saddle and its ends in our DFT code, with the learned potential PET-MAD choosing the steps (146 atoms): 5,223 s on 16 vCPUs (Intel Xeon).", "r²SCAN+rVV10 single point on a slab in our DFT code, with a search for lower electronic states, 2 runs (135 to 146 atoms): 201 to 624 s each on 16 vCPUs (AMD EPYC, Intel Xeon).", "optB88-vdW single point on a slab in our DFT code, with a search for lower electronic states, 2 runs (135 to 146 atoms): 77 to 112 s each on 16 vCPUs (AMD EPYC).", "RPBE single point on a slab in our DFT code, with a search for lower electronic states, 2 runs (135 to 146 atoms): 43 to 53 s each on 16 vCPUs (AMD EPYC).", "rev-vdW-DF2 force constants of an adsorbate by finite differences in our DFT code, 2 runs (146 atoms): 457 to 957 s each on 16 vCPUs (AMD EPYC, Intel Xeon)."]}